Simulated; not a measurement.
{"formula": "Na2LiSb", "space_group": "P6_3/mmc", "property": "electric field gradients and quadrupole couplings", "method": {"name": "r²SCAN+rVV10", "program": "dft", "known_error": "In our tests on 74 crystals, 83 quadrupole couplings of various elements lay typically 10% from the measured ones, and within 25% four times in five, though small ones can be far off."}, "notes": ["The gradients are for atoms at rest. Vzz is the tensor's principal value of largest size. A coupling is the size of eQVzz/h, for the isotope's tabulated quadrupole moment Q (Stone, IAEA, INDC(NDS)-0833, 2021).", "Spin–orbit coupling is left out, which can move the gradients at and beside Sb. In our tests it moved some heavy elements' by next to nothing, and Bi's in Bi₂Se₃ by over half.", "The remaining notes are on the crystal's structure and ground state.", "The gap in r²SCAN+rVV10 is typically 20 to 30% too narrow, by our tests.", "With spin–orbit coupling a gap in r²SCAN+rVV10 is usually too narrow, so it needn't be nearer the real one than the gap without."], "structure": {"cell": {"a": 4.957, "c": 9.552}, "sites": [["Na", "4f", "1/3", "2/3", 0.5861], ["Li", "2b", 0, 0, 0.25], ["Sb", "2c", "1/3", "2/3", 0.25]], "relaxed_in": "r²SCAN+rVV10", "starting_structure": "a calculated one, made by putting other elements into a structure from the Materials Project or the Crystallography Open Database and relaxing it with the learned potential PET-OMat"}, "values": {"sites": {"Na": {"Vzz_1e21_V_per_m2": -0.35, "asymmetry": 0.0, "isotope": "23Na", "quadrupole_coupling_size_MHz": 0.893, "highest_NQR_line_MHz": 0.446}, "Li": {"Vzz_1e21_V_per_m2": 0.24, "asymmetry": 0.0, "isotope": "7Li", "quadrupole_coupling_size_MHz": 0.23, "highest_NQR_line_MHz": 0.115}, "Sb": {"Vzz_1e21_V_per_m2": 7.07, "asymmetry": 0.0, "Vzz_axis": "along c", "isotope": "121Sb", "quadrupole_coupling_size_MHz": 92.8, "highest_NQR_line_MHz": 27.8}}}, "ground_state": {"method": "r²SCAN+rVV10", "program": "dft", "energy_above_hull_meV_per_atom": 0, "magnetic_order": "none"}, "notes_on_the_results": {"notes": ["By Löwdin's projections, Sb's p orbital along the axis of Vzz holds 1.58 electrons, and the two across it 1.63 each on average. These counts move charge from anions to cations, so they compare only between sites with like neighbours, and to about 0.03 electron. In our tests an imbalance of under 0.2 electron followed the gradient poorly."]}, "run_times": {"this_property": ["r²SCAN+rVV10 single point with electric field gradients (8 atoms, 256 k-points): 12 s on 4 vCPUs (AMD EPYC).", "r²SCAN+rVV10 single point (8 atoms, 256 k-points): 10 s on 4 vCPUs (AMD EPYC).", "Together these used 88 vCPU-seconds."]}}